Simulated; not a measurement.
{"subject": "A step of wet etching: the Si–Si bond of SiH₃–SiH₃, attacked in water by peracetic acid with HF, as an oxidant, with 3 further water molecules", "context": "The cluster is a free molecule that stands for one site of silicon, with no lattice to hold it. The etchant is met in mixtures of HF, H₂O₂ and acetic acid. Clusters and etchants are crossed systematically, so this needn't be a workable etch, and one step's rate isn't a film's etch rate.", "cluster_smiles": "[SiH3:1][SiH3:2]", "etchant_smiles": "[OH:3][O:4]C(C)=O.F", "numbered_atoms": "1 is the centre, 2 leaves it, and 3 or an atom like it attacks, and parts from 4. Protons on N, O, S and halogens are free to move, so the names are of the starting forms.", "total_charge": 0, "method": {"search": "A learned potential (OrbMol-v2), with a correction for the solvent that we fitted to DFT, searched at random for the complexes, intermediates and saddles, with protons passing directly or by way of the other molecules. It kept only paths on which the named etchant breaks the named bond, though a water may bind the centre too, and which leave the cluster's other bonds whole. So an attack by another of the molecules, on another bond or on a capping group may be faster. Most of that search ran on a quicker network that we taught to copy the potential, which then refined the lowest. All structures are closed shells, so no path by way of radicals, or of the solid's own electrons and holes, was searched.", "structures_and_vibrations": "B3LYP-D4 in PySCF, in a C-PCM continuum of water with SMD's radii (but at least 2 Å for metals), then converged the lowest candidates, followed each saddle downhill to both its ends by relaxations in short steps, and gave the vibrations, by differences of its forces. Its basis is def2-SVP on H to F, and def2-TZVP on heavier atoms without the main groups' f functions, with diffuse functions on N, chalcogens and halogens. Every structure, vibration and energy here is from DFT or beyond. ", "energies": "Final energies are single points by PySCF, in the def2-TZVPD basis with density fitting, in SMD's continuum of water at 25 °C, with SMD18's radii for Br and I and at least 2 Å for each metal. Elements past Kr have def2's scalar-relativistic core potentials, and there is no other relativity, no spin–orbit coupling and no counterpoise correction. The second continuum is C-PCM, with 1.2 times the van der Waals radii (1.32 Å for H, and at least 2.4 Å for metals) and no surface tensions. The values in a vacuum are on the same structures. There most ions with two or more negative charges don't bind their last electrons, which only the basis holds in. CCSD(T) is a composite estimate of its basis limit in a vacuum, with ωB97M-V's solvation energy added: Hartree–Fock in quadruple zeta, MP2's correlation extrapolated from triple and quadruple zeta (both by PySCF), and Psi4's DLPNO-CCSD(T) less its local MP2 in triple zeta, with its normal cut-offs, but for a tight one on pairs and looser ones on triples. The bases are jun-cc-pV(n+d)Z for H, B to F and Al to Cl, cc-pwCVnZ for the d block, and aug-cc-pwCVnZ less its highest diffuse shell for the heavier p block, with core potentials from Cu on. The d block's outer cores and the heavier p block's d shells are correlated, and other cores are frozen. On 14 small reactions of ours, the local approximation was 0.014 eV (0.6% of their mean size) from canonical CCSD(T) on average, and at most 0.04 eV (3%), and bound every complex a little too weakly.", "charges_and_bond_orders": "Charges, Wiberg's bond orders (both in intrinsic atomic orbitals) and frontier levels are ωB97M-V's in SMD. Atoms are numbered by their lines in that point's own structure, and angles are in degrees.", "free_energies": "A free energy adds to each method's energy the zero-point and thermal terms of a rigid rotor and harmonic oscillator, with Grimme's free-rotor entropy for soft modes, at 1 mol/L. Each state is the lowest arrangement that was found for it, with no symmetry number or entropy of conformers, so values are for one bond. Changes of conformer and of hydrogen bonds, the moves of protons away from an intermediate's centre or within the reactants' and products' complexes, and a metal's uptake of water are all taken to be fast.", "barriers_and_rates": "The barrier is the largest rise in free energy along the path, from the separate reactants, their complex, or any intermediate that is reached before that rise's top. B3LYP-D4, with estimated thermal terms, judges which minima off the path are so reached. But where such a minimum seemed deep enough to raise the barrier, and its way in lay within about 30 kJ/mol of that top, ωB97M-V at 25 °C settles it for all methods. Every method's barrier is along the path that is lowest by ωB97M-V, which needn't be its own lowest. Rates are Eyring's, with no tunnelling or recrossing. The continuum is that of pure water at 25 °C at every temperature, which is a rough stand-in for a hot or concentrated bath, and its own entropy is counted in the energy. Bringing molecules together costs a gas's entropy here, so a barrier from the separate reactants probably grows too fast with temperature, by roughly 15 kJ/mol in 100 K, and these rates give no reliable activation energy."}, "known_errors": "These calculations missed their check against measurements, in every method. On 31 measured rates of molecules in water, ωB97M-V's barriers are 13 kJ/mol (17%) off on average, which is over a hundredfold in rate. It orders 49 of 53 clearly different pairs of molecules' rates rightly, but its differences are about as far off as the measured ones are large. Against 19 etch rates of Si, Ge and their compounds, each taken as one site's barrier, it's 27 kJ/mol (30%) off, and orders only 16 of 21 clear pairs rightly, so it doesn't predict selectivities. Its 22 activation energies are 30 kJ/mol (51%) too low on average. No molecule tested an oxidation, fluoride's attack on Si, or any bond of Si or Ge but Si–O, and nothing tested HfO₂, ZrO₂, a low-k film or any III–V compound but AlN. For Si–Si and Si–H bonds, ωB97M-V's barriers are 4 kJ/mol (5%) off on average against five etch rates of silicon, in baths with no oxidant. In our oxidations by peroxides, ωB97M-V is on average 14 kJ/mol (about 12% of the barrier) above CCSD(T) at 100 highest saddles whose O–O is over 1.7 Å, by up to 49, but on average level with it at 292 shorter ones. So a barrier with a long O–O is probably too high, and its choice between two mechanisms with unlike O–O lengths is unreliable. The products' complex is the lowest oxidised form that was found, which may lie further steps beyond the last saddle. In our own tests, three new searches in place of the one, with an earlier and less thorough way of following them up, moved 102 barriers by 4 kJ/mol (6%) on average, 13 of them by over 10, and by at most 26. Converging and vibrating the structures again in a triple-zeta basis on every atom moved 21 smaller cases' barriers by 1.2 kJ/mol (1.4%) on average, and by at most 4. The forces leave out the grid's response. Adding it, on a finer grid, moved 34 structures' free energies by 0.3 kJ/mol on average (0.4% of a typical barrier), and by at most 3.", "separate_reactants": {"about": "The zero of every level is the cluster alone at 1 mol/L, and the etchant together with its waters at 1 mol/L, each in the continuum. That leaves out the coming together of C₂H₄O₃ and HF from a dilute bath, whose free energy is +7 kJ/mol by ωB97M-V at 1 mol/L, from three waters round each.", "cluster": {"centre": "Si1", "centre's_charge": 0.39, "centre's_neighbours": [{"atoms": "Si1–Si2", "group": "SiH₃, which leaves", "length_ang": 2.348, "bond_order": 1.01, "charge": 0.39}, {"atoms": "Si1–H3", "group": "H", "length_ang": 1.487, "bond_order": 0.96, "charge": -0.13, "angle_from_the_leaving_atom": 110}, {"atoms": "Si1–H4", "group": "H", "length_ang": 1.487, "bond_order": 0.96, "charge": -0.13, "angle_from_the_leaving_atom": 110}, {"atoms": "Si1–H5", "group": "H", "length_ang": 1.487, "bond_order": 0.96, "charge": -0.13, "angle_from_the_leaving_atom": 110}], "highest_filled_eV": -10.248, "lowest_empty_eV": 1.155}, "etchant_with_its_waters": {"molecules": "C₂H₄O₃ + HF + 3 H₂O", "highest_filled_eV": -11.069}}, "mechanism": "oxidation in one step", "lowest_path_found": [{"point": "the reactants' complex", "molecules": "C₂H₄O₃ + Si₂H₆ + HF + 3 H₂O", "free_energy_at_25_C_kJ_per_mol": {"ωB97M-V": 27.9, "PBE0-D3(BJ)": 26.2, "r²SCAN-D4": 28.3, "LC-ωPBE-D3(BJ)": 25.5, "ωB97M-V in C-PCM": 32.0}, "energy_without_thermal_terms_by_ωB97M-V_kJ_per_mol": -16.5, "centre": "Si1", "centre's_charge": 0.39, "centre's_neighbours": [{"atoms": "Si1–Si2", "group": "SiH₃, which leaves", "length_ang": 2.347, "bond_order": 1.01, "charge": 0.38}, {"atoms": "Si1–H12", "group": "H", "length_ang": 1.485, "bond_order": 0.96, "charge": -0.13, "angle_from_the_leaving_atom": 111}, {"atoms": "Si1–H13", "group": "H", "length_ang": 1.488, "bond_order": 0.96, "charge": -0.13, "angle_from_the_leaving_atom": 109}, {"atoms": "Si1–H14", "group": "H", "length_ang": 1.485, "bond_order": 0.96, "charge": -0.13, "angle_from_the_leaving_atom": 111}]}, {"point": "saddle 1", "what": "Between the two ends of its descents, Si1–O3 forms, Si2–O3 forms, Si1–Si2 breaks, O3–O4 breaks, H22 moves from O9 to F8, H24 moves from O3 to O9, H27 moves from F8 to O11 and H28 moves from O11 to O7.", "unstable_mode_per_cm": "515i", "that_mode_mostly_changes": ["O3–O4", "Si2–O3", "Si1–O3"], "free_energy_at_25_C_kJ_per_mol": {"ωB97M-V": 120.9, "PBE0-D3(BJ)": 105.6, "r²SCAN-D4": 79.4, "LC-ωPBE-D3(BJ)": 135.1, "ωB97M-V in C-PCM": 127.8}, "energy_without_thermal_terms_by_ωB97M-V_kJ_per_mol": 76.4, "centre": "Si1", "centre's_charge": 0.6, "centre's_neighbours": [{"atoms": "Si1–Si2", "group": "SiH₃, which leaves", "length_ang": 2.428, "bond_order": 0.78, "charge": 0.34}, {"atoms": "Si1–O3", "group": "O(O)", "length_ang": 1.861, "bond_order": 0.4, "charge": -0.52, "hydrogen_bonds_accepted": 1, "angle_from_the_leaving_atom": 74}, {"atoms": "Si1–H12", "group": "H", "length_ang": 1.492, "bond_order": 0.91, "charge": -0.18, "angle_from_the_leaving_atom": 124}, {"atoms": "Si1–H13", "group": "H", "length_ang": 1.492, "bond_order": 0.92, "charge": -0.18, "angle_from_the_leaving_atom": 122}, {"atoms": "Si1–H14", "group": "H", "length_ang": 1.543, "bond_order": 0.79, "charge": -0.25, "angle_from_the_leaving_atom": 86}], "other_changing_bonds": [{"atoms": "Si2–O3", "length_ang": 2.62, "bond_order": 0.15}, {"atoms": "O3–O4", "length_ang": 1.612, "bond_order": 0.76}, {"atoms": "O3–H24", "length_ang": 1.522, "bond_order": 0.18}, {"atoms": "F8–H27", "length_ang": 1.066, "bond_order": 0.48}, {"atoms": "O9–H24", "length_ang": 1.034, "bond_order": 0.64}, {"atoms": "O11–H27", "length_ang": 1.311, "bond_order": 0.33}]}, {"point": "the products' complex", "molecules": "C₂H₄O₂ + Si₂H₆O + HF + 3 H₂O", "free_energy_at_25_C_kJ_per_mol": {"ωB97M-V": -482.2, "PBE0-D3(BJ)": -457.8, "r²SCAN-D4": -463.6, "LC-ωPBE-D3(BJ)": -474.3, "ωB97M-V in C-PCM": -481.1}, "energy_without_thermal_terms_by_ωB97M-V_kJ_per_mol": -541.4, "centre": "Si1", "centre's_charge": 1.01, "centre's_neighbours": [{"atoms": "Si1–Si2", "group": "SiH₃(O), which leaves", "length_ang": 3.116, "bond_order": 0, "charge": 1.01}, {"atoms": "Si1–O3", "group": "O(Si)", "length_ang": 1.663, "bond_order": 0.71, "charge": -1.0, "hydrogen_bonds_accepted": 1}, {"atoms": "Si1–H12", "group": "H", "length_ang": 1.477, "bond_order": 0.93, "charge": -0.16}, {"atoms": "Si1–H13", "group": "H", "length_ang": 1.48, "bond_order": 0.92, "charge": -0.17}, {"atoms": "Si1–H14", "group": "H", "length_ang": 1.483, "bond_order": 0.91, "charge": -0.17}]}], "barrier": {"at_25_C_kJ_per_mol": {"ωB97M-V": 120.9, "PBE0-D3(BJ)": 105.6, "r²SCAN-D4": 79.4, "LC-ωPBE-D3(BJ)": 135.1, "ωB97M-V in C-PCM": 127.8}, "range_over_the_methods_kJ_per_mol": 55.7, "that_range_as_percent_of_ωB97M-V's_barrier": 46, "by_ωB97M-V_it_runs": "from the separate reactants to saddle 1", "its_parts_by_ωB97M-V_kJ_per_mol": {"energy_in_a_vacuum": 92.1, "the_continuum": -15.7, "zero_point_energy": -1.9, "thermal_enthalpy": 0.2, "minus_T_times_entropy": 46.1}, "the_same_rise_by_the_structures'_B3LYP-D4_kJ_per_mol": 108.0}, "rates": [{"celsius": 25, "barrier_by_ωB97M-V_kJ_per_mol": 120.9, "log10_of_the_rate_per_second_with_1_mol_per_L_of_etchant_with_its_parts_together": {"ωB97M-V": -8.4, "PBE0-D3(BJ)": -5.7, "r²SCAN-D4": -1.1, "LC-ωPBE-D3(BJ)": -10.9, "ωB97M-V in C-PCM": -9.6}}, {"celsius": 80, "barrier_by_ωB97M-V_kJ_per_mol": 130.0, "log10_of_the_rate_per_second_with_1_mol_per_L_of_etchant_with_its_parts_together": {"ωB97M-V": -6.4, "PBE0-D3(BJ)": -4.1, "r²SCAN-D4": -0.2, "LC-ωPBE-D3(BJ)": -8.5, "ωB97M-V in C-PCM": -7.4}}], "net_reaction": {"about": "That bond's reaction with the neutral reagent, between separate molecules in the continuum with no explicit water, each at 1 mol/L but for water, which is pure. The path's own products may differ from these, as by taking up water. Against eight measured equilibria, ωB97M-V's net reactions are 28 kJ/mol (109%) too favourable for the four in which HF replaces a borate's OH, and 6 (47%) off on average for the rest.", "smiles": "CC(=O)OO + [SiH3][SiH3] >> CC(=O)O + [SiH3]O[SiH3]", "free_energy_at_25_C_kJ_per_mol": {"ωB97M-V": -506.0, "PBE0-D3(BJ)": -476.6, "r²SCAN-D4": -483.1, "LC-ωPBE-D3(BJ)": -495.3, "CCSD(T)": -512.7, "ωB97M-V in C-PCM": -506.3}, "energy_without_thermal_terms_by_ωB97M-V_kJ_per_mol": -512.0}, "starts_in_the_search": 7547, "series": ["Si–SiH₃, with H or SiH₃ on the centre, in which what changes is the number of SiH₃ groups on the centre", "Si–SiH₃, with H or OH on the centre, in which what changes is the number of OH groups on the centre", "Si–SiH₃, with H or F on the centre, in which what changes is the number of F groups on the centre", "MH₃–M′H₃, in which what changes is the elements M and M′", "Si–SiH₃, with H or NH₂ on the centre, in which what changes is the number of NH₂ groups on the centre", "SiH₃–SiH₃ with each etchant"], "structures_ang": {"the separate cluster": ["Si 0.959 0.636 -0.232", "Si -0.959 -0.636 0.233", "H 0.786 1.385 -1.506", "H 1.211 1.614 0.860", "H 2.148 -0.247 -0.360", "H -1.225 -1.594 -0.873", "H -0.777 -1.407 1.492", "H -2.143 0.249 0.387"], "the reactants' complex": ["Si 2.061 0.683 -2.733", "Si 2.894 1.188 -0.597", "O -0.633 -1.029 -0.454", "O -0.900 0.264 -0.991", "C -1.065 1.226 -0.054", "C -1.207 2.566 -0.706", "O -1.073 1.013 1.141", "F -2.396 -2.532 2.773", "O -0.487 -1.099 2.822", "O -2.953 -2.048 0.154", "O 1.385 -2.183 1.181", "H 1.482 -0.684 -2.768", "H 3.174 0.744 -3.719", "H 1.022 1.662 -3.142", "H 3.540 2.528 -0.605", "H 3.908 0.178 -0.193", "H 1.812 1.195 0.419", "H -0.711 -0.352 2.218", "H -0.229 3.070 -0.644", "H -1.942 3.160 -0.147", "H -1.495 2.479 -1.761", "H -2.876 -2.251 1.113", "H 0.264 -1.553 2.358", "H -1.548 -1.915 2.814", "H -1.558 -1.401 -0.244", "H -3.674 -1.402 0.087", "H 0.935 -1.717 0.449", "H 2.270 -1.791 1.227"], "saddle 1": ["Si 1.282 -1.463 1.282", "Si 3.080 -0.125 0.349", "O 0.534 -0.510 -0.131", "O -1.019 -0.769 -0.479", "C -1.210 -1.251 -1.692", "C -0.044 -1.683 -2.522", "O -2.383 -1.319 -2.077", "F -2.610 2.180 0.007", "O -0.051 1.951 0.227", "O 0.710 2.487 2.614", "O -3.992 0.426 -0.807", "H 0.839 -2.771 0.717", "H 0.350 -0.918 2.312", "H 2.351 -2.018 2.248", "H 3.750 0.499 1.528", "H 2.912 0.945 -0.671", "H 4.028 -1.128 -0.218", "H 0.235 2.190 1.185", "H -0.407 -2.123 -3.458", "H 0.568 -2.406 -1.965", "H 0.595 -0.814 -2.736", "H -1.050 2.015 0.155", "H 0.821 1.653 3.100", "H 0.222 0.966 0.074", "H 1.591 2.897 2.619", "H -4.450 -0.012 -0.070", "H -3.217 1.379 -0.347", "H -3.435 -0.279 -1.244"], "the products' complex": ["Si 0.732 -1.439 2.164", "Si 2.779 -0.149 0.199", "O 1.447 -0.302 1.182", "O 0.044 -0.281 -1.961", "C -0.625 -1.241 -1.359", "C -0.203 -2.620 -1.776", "O -1.507 -1.035 -0.524", "F -3.184 2.574 -0.970", "O -0.409 2.219 -1.438", "O 0.033 2.145 1.301", "O -2.463 1.121 0.800", "H -0.559 -0.881 2.614", "H 0.532 -2.693 1.404", "H 1.612 -1.698 3.328", "H 2.627 1.113 -0.554", "H 2.857 -1.309 -0.717", "H 3.998 -0.098 1.041", "H -0.181 2.336 -0.488", "H 0.860 -2.760 -1.526", "H -0.300 -2.719 -2.869", "H -0.810 -3.379 -1.271", "H -1.360 2.439 -1.481", "H 0.376 2.799 1.929", "H -0.226 0.666 -1.689", "H 0.606 1.355 1.386", "H -1.648 1.551 1.152", "H -2.913 1.952 -0.186", "H -2.113 0.333 0.309"]}, "run_times": ["search by a learned potential (OrbMol-v2) plus a model of solvation (28 atoms): 888 s on 32 vCPUs (AMD EPYC).", "convergence of saddles, with the descents to their ends, by B3LYP-D4 in C-PCM water, in PySCF (28 atoms): 914 s on 8 vCPUs (AMD EPYC).", "relaxation of the lowest candidates by B3LYP-D4 in C-PCM water, in PySCF, 3 runs (28 atoms): 456 to 499 s each on 8 vCPUs (AMD EPYC, Intel Xeon).", "vibrations by B3LYP-D4 in C-PCM water, in PySCF, 6 runs (20 to 28 atoms): 291 to 1,090 s each on 16 vCPUs (AMD EPYC, Intel Xeon).", "def2-TZVPD single points in PySCF, in four functionals in SMD water, and in ωB97M-V also in C-PCM and a vacuum, 10 runs (8 to 28 atoms): 44 to 1,440 s each on 4 vCPUs (AMD EPYC, Intel Xeon).", "search by a learned potential (OrbMol-v2) plus a model of solvation, 4 runs (8 to 9 atoms): 21 to 279 s each on 4 vCPUs (AMD EPYC, Intel Xeon).", "relaxation of the lowest candidates by B3LYP-D4 in C-PCM water, in PySCF, 6 runs (8 to 20 atoms): 16 to 468 s each on 4 vCPUs (AMD EPYC).", "vibrations by B3LYP-D4 in C-PCM water, in PySCF, 4 runs (8 to 9 atoms): 44 to 81 s each on 4 vCPUs (AMD EPYC).", "search by a learned potential (OrbMol-v2) plus a model of solvation, 2 runs (20 atoms): 445 to 1,059 s each on 16 vCPUs (AMD EPYC)."]}